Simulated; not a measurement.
{"property": "formation energy and charge levels of a defect in a 2D semiconductor or insulator", "host": "monolayer GeS (puckered)", "formula": "GeS", "defect": "an adatom of Li", "symbol": "Li_ad", "series": ["Adatoms on monolayer GeS, with what is put in changing", "Monolayers with Li as an adatom, with the host changing"], "method": "Plane-wave PAW DFT in our DFT code, on a free-standing monolayer that repeats only in its plane, with no symmetry and no vibrations. r²SCAN+rVV10 made 101 rough relaxations in a cell of 48 sites at one k-point, from different sites, remade bonds, random moves and net spins, and from the lowest neutral shapes among 120 relaxations in a learned potential. The search had no starts from the learned potential PET-MAD. In 3,051 other cases its starts gave a neutral form over 0.1 eV (4% of a typical gap) below the other first starts' in 1.0%, and such a form of another defect in 2.4%. That test covered only neutral states. r²SCAN+rVV10 relaxed the lowest few at each charge in the main cell of 100 sites at Γ, and HSE06, which has no dispersion here, relaxed the lowest few of those, and each charge's shape at the next. r²SCAN+rVV10 also tried HSE06's lowest. rev-vdW-DF2 relaxed only r²SCAN+rVV10's lowest, or failing that HSE06's. Each of these three functionals has its own lattice, which is held. Forces were brought under 0.025 eV/Å. The charges from −2 to +2 were tried. The screened hybrid is a single point on HSE06's structure. It is r²SCAN with a share of exact exchange that follows the sheet's calculated screening, from 12% at short range to 100% at long range. Spin–orbit coupling is only in the values that name it, which are single points with any moment along the normal. Each listed charge's lowest state in the main cell was tested by our DFT code's search for lower electronic states. A charged cell is corrected to a lone defect by our own form of the dielectric-slab correction (after Komsa and others, Phys. Rev. X 4, 031044), with r²SCAN+rVV10's static polarisabilities and the far atoms' potentials. The large cell has 196 sites.", "lab_check_and_known_error": "This kind missed its lab check for levels, sites and ionisation energies, and passed it for the type of doping. The levels were measured by tunnelling in Mo and W dichalcogenides on substrates, while these sheets are free, and are themselves uncertain by 0.1 to 0.35 eV. With spin–orbit shifts added, HSE06's one-electron levels missed 21 measured depths by 0.30 eV on average (14% of the gap, against a mark of 10%), mostly by being shallower, and ordered 87% of clearly different pairs rightly. Its charge transition levels missed 12 by 0.29 eV (15%), the screened hybrid's by 0.27 (14%), and both ordered only 55% rightly. HSE06 had the measured type of doping in 24 of 26 cases, and the site, shape or spin in 10 of 14, some of them measured on thicker crystals, and two hosts' ionisation energies missed by 3% on average. Before doubtful measurements were set aside those were 25 of 29, 10 of 15 and, for three hosts, 6%. No formation energy was checked against a measurement. In r²SCAN+rVV10, and mostly in Mo and W dichalcogenides, a cell about twice as large moved formation energies and levels by 0.02 eV on average (under 1% of the mean energy or gap), though a shallow carrier's can move by 0.2. In that functional VASP repeated 49 formation energies to 0.02 eV on average (0.7% of their mean size), and 99 levels to under 0.01 eV (0.3% of the gap). In 59 cases from across this kind, a search with three times the starts found an HSE06 state that was over 0.1 eV lower (4% of a typical gap) at 10 of 195 charges, by up to 0.85 eV, though at none in a Mo or W dichalcogenide.", "definitions": "A defect counts as named while its guests stay near their sites and no other atom leaves its own by most of a bond. Other defects of the same atoms, such as swaps, weren't searched in full. Charge transition levels are thermodynamic, between the lowest shapes and spins found at each charge, and include the weakly screened energy of charging a sheet in vacuum. Of the band gaps, only the screened hybrid's and G₀W₀'s have that energy too, so a level just beyond another method's edge (a negative depth) can be inside a free sheet's gap. The screened hybrid's depths can be a few tenths of an eV too large, as its gap is mostly wider than G₀W₀'s and lacks spin–orbit coupling. A substrate or a dielectric would narrow the gap, and make donors and acceptors shallower. A carrier spreads over the cell if its mean weight on the outer half of the atoms is over 60% of that on all. A charge that is only such a carrier isn't counted, and a method that doesn't hold a charge has no value for its levels. A defect that is positive at mid-gap acts as a donor, and one that is negative as an acceptor, while a neutral one may still be a deep trap. There two charges are given where a level lies within 0.1 eV, and a neutral defect's spread carrier counts as given up. The screening length is 2π times the in-plane polarisability. One-electron levels are Kohn–Sham eigenvalues above that method's valence band, aligned by the far atoms with no charge correction. They're among the ten bands on either side of the last filled one, less those that spread over the cell. Without spin or spin–orbit coupling each holds two electrons. HSE06's solid reservoirs have r²SCAN+rVV10's cells, which are scaled to its own minimum unless they hold layers, chains or molecules. In a limit that is rich in one of the host's elements, the monolayer sets the other's, and no further compound is considered. A method in which the monolayer is unstable against its elements has no such limits. Heights count from the bent sheet, and nearest atoms are in Å from the defect's middle, with z along the normal. Moments are Hirshfeld's. A small v is a vacancy.", "notes": ["At the charge +2, r²SCAN+rVV10 didn't hold a further hole at the defect.", "At the charge 0 the atoms ended as another defect than HSE06's, or didn't settle, in rev-vdW-DF2, so those values are left out.", "At the charge -2, r²SCAN+rVV10 didn't hold a further electron at the defect."], "host_values": {"lattice_constants_Å": {"HSE06": [3.543, 4.653], "r²SCAN+rVV10": [3.533, 4.606], "rev-vdW-DF2": [3.67, 4.376]}, "bonds_in_HSE06_Å": {"Ge–S": [2.4, 2.41]}, "band_gap_eV": {"HSE06": 2.46, "screened hybrid": 3.46, "r²SCAN+rVV10": 1.98, "rev-vdW-DF2": 1.65, "r²SCAN+rVV10 with spin–orbit coupling": 1.96, "G₀W₀ from r²SCAN, on HSE06's structure": 3.44}, "valence_band_from_the_vacuum_eV": {"HSE06": -5.59, "screened hybrid": -6.14, "r²SCAN+rVV10": -5.34, "rev-vdW-DF2": -5.16, "r²SCAN+rVV10 with spin–orbit coupling": -5.34}, "static_screening_length_in_r²SCAN+rVV10_Å": 34.8, "carriers_trapped_by_the_perfect_sheet": {"about": "In the same cells and methods, the sheet with no defect was searched for a pair of holes or of electrons that traps itself, from joined atoms and broken bonds, and in HSE06 for a single carrier, from a few distortions. A positive depth means that they are lower trapped than in the band, and a negative one that the state is metastable. No barrier to trapping was calculated, and none of this was checked against a measurement.", "states": [{"carriers": "an electron", "structure_in_HSE06": "No bond is made or broken. The sheet bends by 0.1 Å across the cell. The largest moment is 0.28 μB, on Ge.", "transition": "(0/-1)", "below_the_conduction_band_eV": {"HSE06": -0.33, "screened hybrid": 0.19}}, {"carriers": "two electrons", "structure_in_HSE06": "One S lies 0.87 Å outwards and 0.64 Å sideways from a site of S, with 2 Ge at 2.31 Å. From it, that site's other neighbours are 1 Ge at 3.06 Å. Of the host's atoms, these have drawn apart: Ge–S from 2.41 to 3.12 Å and Ge–S from 2.41 to 3.13 Å. The sheet bends by 0.4 Å across the cell.", "transition": "(0/-2)", "below_the_conduction_band_eV": {"HSE06": -0.29, "screened hybrid": 0.2, "r²SCAN+rVV10": -0.5}}, {"carriers": "a hole", "structure_in_HSE06": "No bond is made or broken. The sheet bends by 0.2 Å across the cell. The largest moment is 0.40 μB, on Ge.", "transition": "(+1/0)", "above_the_valence_band_eV": {"HSE06": -0.45, "screened hybrid": 0.01}}, {"carriers": "two holes", "structure_in_HSE06": "One S lies 0.40 Å outwards and 1.13 Å sideways from a site of S, with 3 Ge at 2.27, 2.50 and 2.58 Å. From it, that site's other neighbours are 1 Ge at 4.03 Å. The sheet bends by 0.5 Å across the cell.", "transition": "(+2/0)", "above_the_valence_band_eV": {"HSE06": -0.61, "screened hybrid": -0.24, "r²SCAN+rVV10": -0.97}}]}, "formation_energy_eV_per_formula_unit": {"HSE06": -0.44, "r²SCAN+rVV10": -0.32, "rev-vdW-DF2": -0.46}}, "formation_energy_when_neutral_eV": {"caution": "Some of these results are doubtful; see the notes after them.", "from bcc Li": {"HSE06": -0.17, "r²SCAN+rVV10": -0.2, "r²SCAN+rVV10 in the large cell": -0.19}, "notes_on_the_results": {"caution": ["In HSE06 the neutral adatom has moved one of the sheet's atoms 1.4 Å off its site, so this isn't a plain adatom's value."]}}, "energy_released_as_the_free_neutral_atom_joins_the_sheet_eV": {"HSE06": 1.73, "r²SCAN+rVV10": 1.82, "r²SCAN+rVV10 in the large cell": 1.81}, "charge_with_the_Fermi_level_at_mid_gap": {"HSE06": "+1", "screened hybrid": "+1", "r²SCAN+rVV10": "+1"}, "charges_stable_within_the_gap": {"HSE06": [1, 0, -1], "screened hybrid": [1, 0, -1]}, "charge_transition_levels": [{"transition": "(+1/0)", "caution": "Some of these results are doubtful; see the notes after them.", "from_the_vacuum_eV": {"HSE06": -4.03, "screened hybrid": -4.12, "r²SCAN+rVV10": -4.08, "r²SCAN+rVV10 with spin–orbit coupling": -4.08, "r²SCAN+rVV10 in the large cell": -4.07}, "above_the_valence_band_eV": {"HSE06": 1.56, "screened hybrid": 2.02, "r²SCAN+rVV10": 1.26, "r²SCAN+rVV10 with spin–orbit coupling": 1.26, "r²SCAN+rVV10 in the large cell": 1.26}, "below_the_conduction_band_eV": {"HSE06": 0.9, "screened hybrid": 1.44, "r²SCAN+rVV10": 0.72, "r²SCAN+rVV10 with spin–orbit coupling": 0.7, "r²SCAN+rVV10 in the large cell": 0.72}, "notes_on_the_results": {"caution": ["In HSE06 the neutral adatom has moved one of the sheet's atoms 1.4 Å off its site, so this level may join two forms."]}}, {"transition": "(0/-1)", "caution": "Some of these results are doubtful; see the notes after them.", "from_the_vacuum_eV": {"HSE06": -3.62, "screened hybrid": -3.65, "r²SCAN+rVV10": -3.6, "r²SCAN+rVV10 with spin–orbit coupling": -3.61, "r²SCAN+rVV10 in the large cell": -3.61}, "above_the_valence_band_eV": {"HSE06": 1.97, "screened hybrid": 2.49, "r²SCAN+rVV10": 1.73, "r²SCAN+rVV10 with spin–orbit coupling": 1.73, "r²SCAN+rVV10 in the large cell": 1.72}, "below_the_conduction_band_eV": {"HSE06": 0.49, "screened hybrid": 0.97, "r²SCAN+rVV10": 0.25, "r²SCAN+rVV10 with spin–orbit coupling": 0.23, "r²SCAN+rVV10 in the large cell": 0.26}, "notes_on_the_results": {"caution": ["In HSE06 the neutral adatom has moved one of the sheet's atoms 1.4 Å off its site, so this level may join two forms."]}}], "agreement_of_the_methods": "HSE06 and r²SCAN+rVV10 agree on the sign of the formation energy from the elements, and span 0.03 eV, or 15% of the largest. HSE06, screened hybrid and r²SCAN+rVV10 agree on its charge at mid-gap. From the vacuum, the 3 functionals' (+1/0) levels span 0.09 eV, or 4% of HSE06's gap. From the vacuum, the 3 functionals' (0/-1) levels span 0.05 eV, or 2% of HSE06's gap.", "states": [{"charge": 1, "method": "HSE06", "net_spin_μB": 0, "structure": "One Li lies 1.09 Å beyond the sheet's outer plane of atoms, in a hollow, with 2 S at 2.43 Å and 1 Ge at 2.58 Å.", "Bader_charges_e": ["Li +0.90"], "one_electron_levels_in_the_gap_eV": {"HSE06": ["2.44: empty, 66% on Ge, 30% on S"], "r²SCAN+rVV10 with spin–orbit coupling": ["1.89 (×2): empty"]}, "charge_correction_eV": 0.72, "nearest_atoms": ["Li 0.00 0.00 2.42", "S 1.72 1.06 1.06", "S -1.72 1.06 1.06", "Ge 0.00 -2.27 1.20", "Ge 0.00 2.82 1.19", "S 0.00 -1.40 -1.00"], "next_states_found": [{"higher_by_eV": {"HSE06": 0.11}, "net_spin_μB": 0, "structure": "One Li lies 1.33 Å beyond the sheet's outer plane of atoms, with 1 S at 2.34 Å and 2 Ge at 2.71 Å."}]}, {"charge": 0, "method": "HSE06", "net_spin_μB": 1, "structure": "One Ge lies 1.02 Å outwards and 0.98 Å sideways from a site of Ge, with 2 S at 2.37 Å and 1 Li at 2.71 Å. From it, that site's other neighbours are 1 S at 3.80 Å. One Li lies 0.01 Å beyond the sheet's outer plane of atoms, in a hollow, with 3 S at 2.37 and 2.46 (×2) Å and 1 Ge at 2.71 Å. The sheet bends by 0.2 Å across the cell.", "largest_moments_μB": ["Ge 0.65", "Li 0.08"], "Bader_charges_e": ["Ge +0.39", "Li +0.88"], "one_electron_levels_in_the_gap_eV": {"HSE06": ["0.74: up, filled, 66% on Ge, 22% on S, 12% on Li", "2.38: down, empty, 66% on Ge, 25% on S, 9% on Li"], "r²SCAN+rVV10 with spin–orbit coupling": ["0.68: filled", "1.90: empty"]}, "nearest_atoms": ["Ge 0.00 -1.16 2.44", "Li 0.00 1.33 1.37", "S 0.00 0.64 -0.90", "S -1.84 -2.03 1.24", "S 1.84 -2.03 1.24", "S 1.75 3.01 0.97", "S -1.75 3.01 0.97", "Ge 1.77 2.12 -1.33", "Ge -1.77 2.12 -1.33", "Ge 0.00 4.67 1.21", "Ge -3.47 -0.25 1.45", "Ge 3.47 -0.25 1.46"], "next_states_found": [{"higher_by_eV": {"HSE06": 0.17}, "net_spin_μB": 1, "structure": "One Li lies 1.01 Å beyond the sheet's outer plane of atoms, with 2 S at 2.30 and 2.36 Å and 1 Ge at 2.64 Å. Of the host's atoms, these have drawn apart: Ge–S from 2.41 to 3.34 Å. The sheet bends by 0.2 Å across the cell."}, {"higher_by_eV": {"HSE06": 0.37}, "net_spin_μB": 1, "structure": "One Li lies 1.04 Å beyond the sheet's outer plane of atoms, in a hollow, with 2 S at 2.39 Å and 1 Ge at 2.54 Å."}]}, {"charge": -1, "method": "HSE06", "net_spin_μB": 0, "structure": "One Li lies 0.94 Å beyond the sheet's outer plane of atoms, bridging two atoms, with 2 S at 2.28 and 2.32 Å and 2 Ge at 2.71 and 2.79 Å. Of the host's atoms, these have drawn together: Ge–Ge from 3.54 to 2.53 Å. Of the host's atoms, these have drawn apart: Ge–S from 2.41 to 3.26 Å and Ge–S from 2.41 to 3.63 Å. The sheet bends by 0.5 Å across the cell.", "Bader_charges_e": ["Li +0.88"], "one_electron_levels_in_the_gap_eV": {"HSE06": ["0.93: filled, 72% on Ge, 24% on S"], "r²SCAN+rVV10 with spin–orbit coupling": ["0.92 (×2): filled"]}, "charge_correction_eV": 0.6, "nearest_atoms": ["Li 0.00 0.00 2.43", "S -1.90 0.23 1.19", "S 2.04 0.37 1.39", "Ge 0.83 2.52 1.87", "Ge 0.10 -2.54 1.27"], "next_states_found": [{"higher_by_eV": {"HSE06": 0.55}, "net_spin_μB": 0, "structure": "One Ge lies 1.14 Å outwards and 1.18 Å sideways from a site of Ge, with 2 S at 2.42 Å and 1 Li at 2.68 Å. From it, that site's other neighbours are 1 S at 4.05 Å. One Li lies 1.23 Å sideways from a site of Ge, with 3 S at 2.40 and 2.59 (×2) Å and 1 Ge at 2.68 Å."}]}], "lowest_neutral_shapes_of_the_search": [{"method": "r²SCAN+rVV10, roughly, in the small cell", "above_the_lowest_eV": 0.0, "net_spin_μB": 1, "structure": "One Ge lies 1.04 Å outwards and 1.00 Å sideways from a site of Ge, with 2 S at 2.36 Å and 1 Li at 2.68 Å. From it, that site's other neighbours are 1 S at 3.83 Å. One Li lies 1.29 Å from the sheet's middle plane, in a hollow, with 3 S at 2.38 and 2.44 (×2) Å and 1 Ge at 2.68 Å."}, {"method": "r²SCAN+rVV10, roughly, in the small cell", "above_the_lowest_eV": 0.16, "net_spin_μB": 1, "structure": "One Li lies 1.06 Å beyond the sheet's outer plane of atoms, with 2 S at 2.31 and 2.38 Å and 2 Ge at 2.63 and 2.94 Å. Of the host's atoms, these have drawn apart: Ge–S from 2.41 to 3.25 Å."}, {"method": "r²SCAN+rVV10, roughly, in the small cell", "above_the_lowest_eV": 0.34, "net_spin_μB": 1, "structure": "One Li lies 1.23 Å beyond the sheet's outer plane of atoms, in a hollow, with 2 S at 2.45 Å and 2 Ge at 2.60 and 2.81 Å."}, {"method": "r²SCAN+rVV10, roughly, in the small cell", "above_the_lowest_eV": 0.38, "net_spin_μB": 1, "structure": "One Li lies 1.29 Å beyond the sheet's outer plane of atoms, with 1 S at 2.29 Å and 2 Ge at 2.69 Å."}], "run_times": ["r²SCAN+rVV10 single point in our DFT code (48 atoms): 17 s on 4 vCPUs (AMD EPYC).", "r²SCAN+rVV10 rough relaxations of the search, up to eight in turn, in our DFT code, 21 runs (49 atoms): 99 to 7,031 s each on 4 vCPUs (AMD EPYC 9755).", "relaxations with a learned potential, and not DFT (49 atoms): 5 s on one shared H100.", "r²SCAN+rVV10 single point in our DFT code, 5 runs (100 to 101 atoms): 32 to 163 s each on 16 vCPUs (AMD EPYC, AMD EPYC 9755, Intel Xeon).", "r²SCAN+rVV10 relaxation in our DFT code, 10 runs (101 atoms): 104 to 407 s each on 16 vCPUs (AMD EPYC 9755).", "HSE06 single point in our DFT code (100 atoms): 12 s on one H200.", "HSE06 relaxation in our DFT code, 10 runs (101 atoms): 11 to 20 s each on one H100.", "HSE06 search for a lower electronic state in our DFT code, 3 runs (101 atoms): 26 to 38 s each on one H100.", "r²SCAN+rVV10 search for a lower electronic state in our DFT code, 3 runs (101 atoms): 168 to 261 s each on 16 vCPUs (AMD EPYC 9755).", "screened hybrid single point in our DFT code (100 atoms): 23 s on one H200.", "screened hybrid single point with a search for a lower electronic state in our DFT code, 3 runs (101 atoms): 37 to 72 s each on one H100.", "rev-vdW-DF2 single point in our DFT code (100 atoms): 49 s on 16 vCPUs (Intel Xeon).", "rev-vdW-DF2 relaxation with a search for a lower electronic state in our DFT code, 3 runs (101 atoms): 97 to 438 s each on 16 vCPUs (AMD EPYC 9755).", "r²SCAN+rVV10 spin–orbit single point in our DFT code (100 atoms): 9 s on one H200.", "r²SCAN+rVV10 spin–orbit single point with a search for a lower electronic state in our DFT code, 3 runs (101 atoms): 10 to 24 s each on one H100.", "r²SCAN+rVV10 single point in our DFT code (196 atoms): 10 s on one H200.", "r²SCAN+rVV10 relaxation in our DFT code, 3 runs (197 atoms): 17 to 33 s each on one H100."]}